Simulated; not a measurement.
{"title": "The resistivity that dilute Ar adds to Al", "method": "Plane-wave PAW DFT in our DFT code, at 570 eV with a Fermi–Dirac smearing of 0.1 eV. In a small cell of 64 sites, r²SCAN relaxed each defect from one or more shaken starts with no symmetry, and the lowest end was searched for lower electronic and magnetic states in each functional but LAK, which is run without spin, and only where r²SCAN finds no moment. A moment that gains under 0.01 eV is dropped. That form, and up to two within 0.2 eV of it, were then relaxed with their symmetry held in a large cell of 216 sites at the crystal's own lattice, which chose between them. The resistivity is that of a lone defect in the infinite metal, to all orders in the large cell's self-consistent potential (on 3×3×3 k-points), and is averaged over its equivalent sites and orientations. One at.% is one defect for each 100 of the crystal's atoms. PBEsol, RPBE and LAK take the same structure, scaled to their own volume of the crystal. It's the cold, dilute limit, with no phonons, clusters or Kondo effect, and with no spin–orbit coupling unless that is named.", "our tests": "In our r²SCAN tests on about ten symmetric defects in six good metals, a denser mesh or a smearing of 0.04 eV changed the resistivity by at most 2%, and a cell of half the size by at most 4% (or 5% for one very weak scatterer). On 28 impurities' places, about twice as many fresh starts of the same kinds found nothing lower by more than about 0.01 eV, but other kinds of start often did. The functionals' spread is no bound on the error. Where H, B, C, N, O, F, P, S, Cl or Ar stands for a host atom, it was also searched from farther off that site. That found a lower form or pair at about one site in five, as their records say. Other guests had that search only in a few roomy hosts. About 600 of the searched sites also had a wider search in VASP, which led to a still lower form or pair at about 4% of them, so some of the rest probably have one too.", "lab check": "This method passed its lab check on elemental metals. The main method differed from the measured residual resistivities of 67 solutes and vacancies, in 12 elemental metals, by 30% on average, where our limit for passing is 35%. The 6 vacancies were off by a factor of 1.6 on average (5 too high), and the 12 solutes in cobalt by a factor of 1.6 on average (11 too low). The worst was a magnetic solute, too low by a factor of 4.9 in r²SCAN, but within a quarter in three other functionals. The main method differed from 6 less certain values, among them Ru's only two, by a factor of 2.3 on average. We found no measurement for Rh, Ir or a compound.", "host": {"formula": "Al", "structure": "fcc", "space group": "Fm-3m (225)", "a, b and c in r²SCAN, Å": [3.995, 3.995, 3.995]}, "defects": [{"defect": "Ar on the Al site", "the added resistivity in the dilute limit, in µΩ·cm per at.%, as a mean over directions": {"r²SCAN": 4.53, "PBEsol": 3.97, "RPBE": 3.84, "LAK": 4.77}, "the methods' range, as % of their mean": 22, "that resistivity from the small cell, in r²SCAN": {"relaxed": 4.41, "with the host's atoms left on their sites": 4.03}, "the relaxed defect, in r²SCAN": {"nearest atoms' distances from it, Å (and those of their sites in the perfect crystal)": ["12 Al at 2.96 (2.83)"], "largest move of a host atom, Å": 0.14, "swelling of the crystal at a fixed number of sites, Å³, from the stress": 20.2}, "search": {"starts": 2, "of which ended in this form": 2}, "doubts": ["Some of these results are doubtful; see the notes after them."], "notes_on_the_results": {"doubts": ["Its r²SCAN energy of formation is about 0.3 eV lower than in the small cell, and so may not have converged."]}}], "series": ["The resistivity of Ar in place of an atom in conductors for wiring", "The resistivity of foreign atoms on the Al site of Al"], "structures, in r²SCAN": {"crystal": {"primitive vectors, Å": [[0.0, 1.9977, 1.9977], [1.9977, 0.0, 1.9977], [1.9977, 1.9977, 0.0]], "atoms, Å": ["Al 0 0 0"], "supercell, in primitive vectors": [[6, 0, 0], [0, 6, 0], [0, 0, 6]]}, "Ar on the Al site": {"place in the crystal, Å": [0.0, 0.0, 0.0], "nearest atoms, from there": ["Ar 0 0 0", "Al 2.094 2.094 0", "Al -2.094 -2.094 0", "Al 2.094 0 2.094", "Al 0 -2.094 2.094", "Al -2.094 0 -2.094", "Al 0 2.094 -2.094", "Al 0 2.094 2.094", "Al -2.094 0 2.094", "Al -2.094 2.094 0", "Al 0 -2.094 -2.094", "Al 2.094 0 -2.094", "Al 2.094 -2.094 0", "Al 0 0 3.962", "Al 0 3.962 0", "Al -3.962 0 0", "Al 3.962 0 0", "Al 0 -3.962 0", "Al 0 0 -3.962"]}}, "run_times": ["r²SCAN relaxation of the perfect crystal in our DFT code (1 atoms): 3 s on 8 vCPUs (AMD EPYC).", "r²SCAN relaxations from several starts, without symmetry, in our DFT code (64 atoms): 346 s on 16 vCPUs (Intel Xeon).", "r²SCAN search for lower electronic states in our DFT code (64 atoms): 47 s on 16 vCPUs (AMD EPYC).", "PBEsol stresses of the perfect crystal, for its volume, in our DFT code (1 atoms): 5 s on 8 vCPUs (AMD EPYC).", "PBEsol search for lower electronic states in our DFT code (64 atoms): 368 s on 16 vCPUs (Intel Xeon).", "RPBE stresses of the perfect crystal, for its volume, in our DFT code (1 atoms): 6 s on 8 vCPUs (AMD EPYC).", "RPBE search for lower electronic states in our DFT code (64 atoms): 32 s on 16 vCPUs (AMD EPYC).", "r²SCAN relaxation in our DFT code (216 atoms): 52 s on 16 vCPUs (AMD EPYC).", "r²SCAN residual resistivity in our DFT code, 3 runs (64 to 216 atoms): 23 to 234 s each on 16 vCPUs (AMD EPYC, Intel Xeon).", "PBEsol residual resistivity in our DFT code (216 atoms): 277 s on 16 vCPUs (Intel Xeon).", "RPBE residual resistivity in our DFT code (216 atoms): 285 s on 16 vCPUs (Intel Xeon).", "LAK stresses of the perfect crystal, for its volume, in our DFT code (1 atoms): 6 s on 8 vCPUs (AMD EPYC).", "LAK residual resistivity in our DFT code (216 atoms): 118 s on 16 vCPUs (AMD EPYC).", "r²SCAN single point on the perfect supercell in our DFT code, 2 runs (64 to 216 atoms): 6 to 15 s each on 16 vCPUs (AMD EPYC).", "PBEsol single point on the perfect supercell in our DFT code (216 atoms): 14 s on 16 vCPUs (AMD EPYC).", "RPBE single point on the perfect supercell in our DFT code (216 atoms): 13 s on 16 vCPUs (AMD EPYC).", "r²SCAN stresses of the perfect crystal, for its volume, in our DFT code (1 atoms): 4 s on 8 vCPUs (AMD EPYC)."]}